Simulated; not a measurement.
{"formula": "NaSCN·2H2O", "space_group": "P-1", "property": "one free layer's structure and bands, and the energy to peel it off the crystal", "method": {"name": "r²SCAN+rVV10, with HSE06 for the gap that is marked so", "program": "dft", "known_error": "In our tests its exfoliation energies lay within the wide scatter of measurements for three crystals and 35% under the one measurement for a fourth, the gaps of 11 monolayers were on average a fifth narrower than tunnelling spectra give on a substrate (which itself narrows them), and the ionisation energies of three dichalcogenides were within 0.15 eV of the usual values on a substrate, so that with the narrow gaps their affinities came out 0.4 to 0.6 eV too large, while wide-gap BN's ionisation energy was 1.5 eV too small. Those tests were all without HSE06."}, "notes": ["Energies are for each Å² that the layer has in the crystal.", "The layers touch through hydrogen atoms and may be held by hydrogen bonds, which hold none of the crystals in our tests.", "Here k is in the reciprocal vectors of the layer's cell.", "The layer's values leave out spin–orbit coupling.", "The shortest contact between the crystal's layers is N–H.", "The layer was relaxed with about 14 Å of vacuum between its images, keeping its symmetry, and wasn't tested for distortions or unstable vibrations. Its cell is converged to about 0.3% by its stress, with any steps made between relaxations in fixed cells.", "The space group and the ground state are the bulk crystal's, as are the sizes of the errors in the later notes, though their warnings about the method hold for the layer too.", "The remaining notes are on the crystal's structure and ground state.", "The gap in r²SCAN+rVV10 is typically 20 to 30% too narrow, by our tests."], "caution": "Some of these results are doubtful; see the notes after them.", "values": {"exfoliation_energy_meV_per_Å2": 23.8, "exfoliation_energy_meV_per_atom": 49, "layer_band_gap_eV": 4.71, "layer_gap_is_direct": null, "layer_least_direct_gap_eV": 4.71, "layer_least_direct_gap_at": "Γ", "layer_band_gap_hse06_eV": 5.21, "layer_ionisation_energy_eV": 6.09, "layer_electron_affinity_eV": 1.38, "layer_magnetic_order": "none", "layer_thickness_between_outermost_nuclei_Å": 4.65, "layer_strain_when_freed_percent": {"least": -5.9, "greatest": 0.6}, "layer_spacing_in_the_crystal_Å": 5.96, "shortest_contact_between_layers_Å": 1.88}, "structure": {"free_layer": {"layer_group_in_its_standard_setting": "p-1", "cell": {"a": 6.196, "b": 12.603, "gamma": 96.53}, "columns": ["element", "x", "y", "height_Å"], "atoms": [["Na", 0.9249, 0.8591, -0.112], ["Na", 0.2304, 0.4282, -0.004], ["Na", 0.7696, 0.5718, 0.004], ["Na", 0.0751, 0.1409, 0.112], ["C", 0.4725, 0.8127, -2.147], ["C", 0.8303, 0.327, -1.489], ["C", 0.1697, 0.673, 1.489], ["C", 0.5275, 0.1873, 2.147], ["O", 0.9337, 0.7083, -1.526], ["O", 0.4667, 0.5305, -1.474], ["O", 0.1374, 0.997, -1.317], ["O", 0.2975, 0.2666, -1.203], ["O", 0.7025, 0.7334, 1.203], ["O", 0.8626, 0.003, 1.317], ["O", 0.5333, 0.4695, 1.474], ["O", 0.0663, 0.2917, 1.526], ["N", 0.3726, 0.7282, -2.27], ["N", 0.8743, 0.4166, -1.169], ["N", 0.1257, 0.5834, 1.169], ["N", 0.6274, 0.2718, 2.27], ["H", 0.8493, 0.7147, -2.325], ["H", 0.0724, 0.9983, -2.191], ["H", 0.5407, 0.4943, -2.151], ["H", 0.2175, 0.2599, -2.033], ["H", 0.4232, 0.5959, -1.881], ["H", 0.0837, 0.7059, -1.836], ["H", 0.2896, 0.9861, -1.479], ["H", 0.4387, 0.2427, -1.41], ["H", 0.5613, 0.7573, 1.41], ["H", 0.7104, 0.0139, 1.479], ["H", 0.9163, 0.2941, 1.836], ["H", 0.5768, 0.4041, 1.881], ["H", 0.7825, 0.7401, 2.033], ["H", 0.4592, 0.5057, 2.151], ["H", 0.9276, 0.0017, 2.191], ["H", 0.1507, 0.2853, 2.325], ["S", 0.6072, 0.931, -1.976], ["S", 0.7683, 0.2021, -1.934], ["S", 0.2316, 0.7979, 1.934], ["S", 0.3928, 0.069, 1.976]], "relaxed_in": "r²SCAN+rVV10"}, "bulk_crystal": {"cell": {"a": 6.576, "b": 6.618, "c": 11.693, "alpha": 98.12, "beta": 91.23, "gamma": 103.57}, "sites": [["Na", "2i", 0.0682, 0.1058, 0.1503], ["Na", "2i", 0.2262, 0.4021, 0.4384], ["C", "2i", 0.1057, 0.4788, 0.7142], ["C", "2i", 0.4794, 0.9129, 0.2358], ["O", "2i", 0.0204, 0.0583, 0.3486], ["O", "2i", 0.1784, 0.1752, 0.963], ["O", "2i", 0.3308, 0.3943, 0.2415], ["O", "2i", 0.4869, 0.7198, 0.4984], ["N", "2i", 0.0377, 0.3945, 0.6212], ["N", "2i", 0.4178, 0.0195, 0.6774], ["H", "2i", 0.0409, 0.9266, 0.3687], ["H", "2i", 0.1318, 0.9606, 0.6504], ["H", "2i", 0.172, 0.3056, 0.9346], ["H", "2i", 0.3138, 0.5117, 0.2036], ["H", "2i", 0.3246, 0.1701, 0.9565], ["H", "2i", 0.4521, 0.8185, 0.5609], ["H", "2i", 0.4807, 0.1983, 0.5648], ["H", "2i", 0.4708, 0.3801, 0.2219], ["S", "2i", 0.2001, 0.598, 0.8434], ["S", "2i", 0.3392, 0.8143, 0.1159]], "relaxed_in": "r²SCAN+rVV10", "starting_structure": "a calculated one from the Materials Cloud three-dimensional crystals database, as copied in the data set Massive Atomic Diversity"}}, "ground_state": {"method": "r²SCAN+rVV10", "program": "dft", "energy_above_hull_meV_per_atom": 90, "magnetic_order": "none"}, "notes_on_the_results": {"notes": ["The layer changes its shape when it's freed, with atoms moving by up to 0.6 Å.", "In the search for a better stacking of the layers, at least one stacking formed or broke a bond as its atoms relaxed, and is counted as it was before that.", "The layer's gap comes out indirect, with its valence top at k = (0, 0.5) and its conduction bottom at Γ, but by under 0.1 eV, too little for the method to settle.", "In HSE06, by the DFT code, at the same positions and without spin–orbit coupling, the layer's gap is 5.21 eV, direct or nearly so. The crystal's gap in HSE06 is 5.64 eV.", "The lowest empty level lies so near the vacuum's that it may be a diffuse state, which spreads out from the layer's faces. Its depth, and so the gap and the affinity, can depend much on the functional."]}, "run_times": {"this_property": ["r²SCAN+rVV10 single point, 20 runs (40 atoms): from 8 s to 15 s (both of those: 40 k-points) on 16 vCPUs (AMD EPYC), summing to 3.4 min.", "r²SCAN+rVV10 relaxation in a fixed cell, 13 runs (40 atoms): from 17 s (8 k-points, cell with vacuum, 6 steps) to 42 s (40 k-points, 15 steps) on 16 vCPUs (AMD EPYC), summing to 5.7 min.", "r²SCAN+rVV10 single point with band energies, 2 runs (40 atoms, 8 k-points, cell with vacuum): 24 s (bands at 30 k-points) and 35 s (bands at 52 k-points) on 16 vCPUs (AMD EPYC).", "HSE06 single point with band energies (40 atoms, 4 k-points, bands at 2 k-points, cell with vacuum): 21 s on 32 vCPUs (AMD EPYC).", "HSE06 single point with band energies (40 atoms, 12 k-points, bands at 6 k-points): 24 s on 16 vCPUs (AMD EPYC).", "Together these used 3.0 vCPU-hours."]}}